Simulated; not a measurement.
{"formula": "MgMn2O4", "space_group": "I4_1/amd", "property": "vacancy", "of": {"defect": "O vacancy", "charge": 0}, "method": {"name": "r²SCAN+U (U = 1.7 eV on Mn) supercell, relaxed in a fixed cell", "program": "dft", "known_error": ""}, "notes": ["It is in an antiferromagnetic supercell of 84 atoms that repeats every 10.2 Å.", "With a U, the energy of elemental O has a shift that is fitted to measured formation enthalpies.", "In the compound the chemical potential of O is at most its element's, and wherever it is lower, the vacancy costs less by as much.", "Only the neutral defect was calculated, though in a crystal with a gap a charged one may cost less.", "The remaining notes are on the crystal's structure and ground state.", "In our tests on oxides, the gap in r²SCAN with a U missed measured ones by 0.5 eV on average, and was about as often too wide as too narrow.", "r²SCAN+U can choose the wrong magnetic order, or give one to a crystal that really has none."], "caution": "The crystal's structure or ground state is in some doubt; see the notes after the results.", "structure": {"origin_choice": 2, "cell": {"a": 5.727, "c": 9.332}, "sites": [["Mg", "4a", 0, 0.75, 0.125], ["Mn", "8d", 0, 0, 0.5], ["O", "16h", 0, 0.0243, 0.2538]], "relaxed_in": "r²SCAN+U (U = 1.7 eV on Mn)", "starting_structure": "a measured one from the Crystallography Open Database"}, "values": {"formation_energy_with_its_atom_put_in_its_element_eV": 4.49, "element_as": "O₂'s fitted energy", "change_of_net_moment_muB": 0.0}, "ground_state": {"method": "r²SCAN+U", "program": "dft", "energy_above_hull_meV_per_atom": 0, "magnetic_order": "antiferromagnetic"}, "notes_on_the_results": {"notes": ["Relaxing moves the nearest atoms: 3 Mn by 0.05 Å outwards on average; 1 Mg by 0.33 Å outwards.", "The crystal's gap in r²SCAN+U is 1.68 eV, and the vacancy leaves 2.0 electrons in it, about 0.5 eV above the valence band.", "Taken as a simple anion's, the vacancy frees two electrons. A U can hold them on single atoms, so relaxations were started with them on chosen atoms, and with none chosen. In the lowest, they go partly to 2 Mn at 1.9 Å from the empty site. The moment within those atoms' spheres is 3.7 to 3.8 μB, against 3.3 in the crystal. Every start ended in that state. Other placements may be lower.", "A learned potential (PET-OMat) gave DFT its first guess, and found no other low minimum by pushing the atoms around this vacancy.", "The remaining notes are on the crystal's structure and ground state.", "In its magnetic order, a distortion strains the crystal by up to 0.3%, which is averaged out in the structure that is given."]}, "run_times": {"this_property": ["The learned potential PET-OMat, relaxations of a supercell with a vacancy (83 atoms, 1 defect position): 76 s on 16 vCPUs (AMD EPYC).", "r²SCAN+U relaxation in a fixed cell, 4 runs (8 k-points, spin-polarised): from 73 s to 2.4 min (both of those: 83 atoms, 6 steps) on 16 vCPUs (AMD EPYC), summing to 6.3 min.", "r²SCAN+U single point (14 atoms, 48 k-points, spin-polarised): 14 s on 4 vCPUs (AMD EPYC).", "r²SCAN+U single point, 2 runs (spin-polarised): 12 s (14 atoms, 162 k-points) and 2.7 min (83 atoms, 3×3×3 k-mesh) on 16 vCPUs (AMD EPYC).", "Together these used 2.8 vCPU-hours.", "Its runs, timed or not, include those on the perfect crystal, but not any shared ones behind its element's energy."]}}